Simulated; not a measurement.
{"material": "amorphous Si₀.₈Al₀.₂O₀.₇₆N₀.₇₆ on 4H-SiC", "family": "amorphous insulators on GaN and silicon carbide", "design": {"channel": "4H-SiC", "host": "Si", "guest": "Al", "share": 0.2, "nitrogen": 0.5}, "what": "one periodic stack of amorphous Si₀.₈Al₀.₂O₀.₇₆N₀.₇₆ and 4H-SiC(0001), with two interfaces", "formula": "Al10C120H24N42O42Si159", "method": "Quenched from the melt with the learned potential PET-MAD, and partly relaxed in r²SCAN with the channel's inner planes held. The barriers use this stack's line-up, HSE06 edges for the channel, and dielectric-dependent PBE0 edges for the vibrating glass. The channel is two mirrored halves, whose backs are capped with hydrogen and face each other across a gap.", "check_against_measurements": {"summary": "Barriers for holes were compared with 18 photoemission values from three groups, mostly of simple oxides on GaN. A change of insulator within one group's values was 0.63 eV off, against 1.03 eV for predicting no change, but among the metal oxides alone it was hardly better than predicting no change. Barriers for electrons failed the same check (1.6 eV off, no better than no change), and oxynitrides, the interface's own dipole and the other properties are unchecked.", "properties": {"barrier for holes": {"bar": "missed, with an error in a change of 0.63 eV, where 0.5 was allowed and predicting no change gives 1.03", "least_change_taken_as_resolved": "0.65 eV"}}, "failed": {"barrier for electrons": "an error in a change of 1.63 eV, against a bar of 0.50 and 1.60 for predicting no change"}}, "known_limit": "Against 12 measured cases on GaN and SiC, ten of this method's conduction edges were within about 0.8 eV, as often high as low. MgO's was about 3 eV too low, and that of an oxide of Al and Ti 1.5 eV too high. So a change in the barrier for electrons between insulators was no better than predicting none.", "caveats": ["By our own rule, a cell is partly crystallised if its cations' strongest Bragg peak is over half a perfect crystal's. Glassy ones have 0.15 to 0.4 of it, and some lie between.", "The hybrid's gaps of these glasses can miss those of real films by about 2 eV either way. Silica's is 9.9 eV against a measured 8.9 (Afanas'ev and Stesmans, 2000), and MgO's barriers on GaN are 2.3 eV for holes and 0.1 for electrons, against a measured 1.2 and 2.8 (Supardan and colleagues, 2019)."], "against_photoemission": "This very pair wasn't compared. In the check's SiO₂ on 4H-SiC, the insulator's conduction edge over the channel's valence edge is 0.13 eV above one group's measured value, and the barrier for holes is 0.88 eV above one group's measured value. Nitrogen moves the valence edge, and this design may miss by another amount.", "quench_ps": 13.8, "partly_crystallised": false, "strongest_bragg_peak_of_the_cations": 0.234, "barriers_ev": {"electrons": 2.003, "holes": 0.97}, "r2scan_gap_at_one_k_point_ev": 2.223, "largest_force_left_ev_angstrom": 0.019, "structure_from_learned_potential": {"lattice_angstrom": [[9.228, 5.328, 0.0], [-9.228, 5.328, 0.0], [0.0, 0.0, 46.958]], "sites_fractional": [["Si", 0.9972, 0.4973, 0.5825], ["Si", 0.1669, 0.8425, 0.5852], ["Si", 0.0052, 0.0069, 0.5819], ["Si", 0.1671, 0.3347, 0.5821], ["Si", 0.3407, 0.6681, 0.5856], ["Si", 0.3355, 0.1756, 0.5842], ["Si", 0.504, 0.5065, 0.5838], ["Si", 0.667, 0.8342, 0.5846], ["Si", 0.4975, 0.001, 0.5845], ["Si", 0.6668, 0.3369, 0.5857], ["Si", 0.836, 0.6679, 0.5826], ["Si", 0.832, 0.1667, 0.5824], ["C", 0.1694, 0.6704, 0.5732], ["C", 0.3332, 0.0051, 0.5708], ["C", 0.1704, 0.171, 0.5686], ["C", 0.335, 0.5019, 0.5703], ["C", 0.5015, 0.8356, 0.5707], ["C", 0.5038, 0.3383, 0.5712], ["C", 0.6695, 0.6705, 0.5702], ["C", 0.8328, 0.0, 0.5708], ["C", 0.6653, 0.1693, 0.5715], ["C", 0.8313, 0.499, 0.5698], ["C", 0.0006, 0.8366, 0.57], ["C", 0.0002, 0.3336, 0.5688], ["Si", 0.1679, 0.6678, 0.531], ["Si", 0.3329, 0.0008, 0.5304], ["Si", 0.1678, 0.1674, 0.5293], ["Si", 0.3337, 0.5005, 0.5301], ["Si", 0.5, 0.8335, 0.5304], ["Si", 0.501, 0.3341, 0.5303], ["Si", 0.6669, 0.6674, 0.53], ["Si", 0.8327, 0.9994, 0.53], ["Si", 0.6661, 0.1676, 0.5304], ["Si", 0.832, 0.4989, 0.5298], ["Si", 0.0004, 0.8339, 0.5298], ["Si", 0.0001, 0.3334, 0.5293], ["C", 0.1667, 0.5, 0.5167], ["C", 0.3333, 0.8333, 0.5167], ["C", 0.1667, 1.0, 0.5167], ["C", 0.3333, 0.3333, 0.5167], ["C", 0.5, 0.6667, 0.5167], ["C", 0.5, 0.1667, 0.5167], ["C", 0.6667, 0.5, 0.5167], ["C", 0.8333, 0.8333, 0.5167], ["C", 0.6667, 1.0, 0.5167], ["C", 0.8333, 0.3333, 0.5167], ["C", 0.0, 0.6667, 0.5167], ["C", 0.0, 0.1667, 0.5167], ["Si", 0.1667, 0.5, 0.4764], ["Si", 0.3333, 0.8333, 0.4764], ["Si", 0.1667, 1.0, 0.4764], ["Si", 0.3333, 0.3333, 0.4764], ["Si", 0.5, 0.6667, 0.4764], ["Si", 0.5, 0.1667, 0.4764], ["Si", 0.6667, 0.5, 0.4764], ["Si", 0.8333, 0.8333, 0.4764], ["Si", 0.6667, 1.0, 0.4764], ["Si", 0.8333, 0.3333, 0.4764], ["Si", 0.0, 0.6667, 0.4764], ["Si", 0.0, 0.1667, 0.4764], ["C", 0.1667, 0.6667, 0.4629], ["C", 0.3333, 0.0, 0.4629], ["C", 0.1667, 0.1667, 0.4629], ["C", 0.3333, 0.5, 0.4629], ["C", 0.5, 0.8333, 0.4629], ["C", 0.5, 0.3333, 0.4629], ["C", 0.6667, 0.6667, 0.4629], ["C", 0.8333, 0.0, 0.4629], ["C", 0.6667, 0.1667, 0.4629], ["C", 0.8333, 0.5, 0.4629], ["C", 0.0, 0.8333, 0.4629], ["C", 0.0, 0.3333, 0.4629], ["Si", 0.1667, 0.6667, 0.4227], ["Si", 0.3333, 0.0, 0.4227], ["Si", 0.1667, 0.1667, 0.4227], ["Si", 0.3333, 0.5, 0.4227], ["Si", 0.5, 0.8333, 0.4227], ["Si", 0.5, 0.3333, 0.4227], ["Si", 0.6667, 0.6667, 0.4227], ["Si", 0.8333, 0.0, 0.4227], ["Si", 0.6667, 0.1667, 0.4227], ["Si", 0.8333, 0.5, 0.4227], ["Si", 0.0, 0.8333, 0.4227], ["Si", 0.0, 0.3333, 0.4227], ["C", 1.0, 0.5, 0.4094], ["C", 0.1667, 0.8333, 0.4094], ["C", 0.0, 0.0, 0.4094], ["C", 0.1667, 0.3333, 0.4094], ["C", 0.3333, 0.6667, 0.4094], ["C", 0.3333, 0.1667, 0.4094], ["C", 0.5, 0.5, 0.4094], ["C", 0.6667, 0.8333, 0.4094], ["C", 0.5, 1.0, 0.4094], ["C", 0.6667, 0.3333, 0.4094], ["C", 0.8333, 0.6667, 0.4094], ["C", 0.8333, 0.1667, 0.4094], ["Si", 1.0, 0.5, 0.3691], ["Si", 0.1667, 0.8333, 0.3691], ["Si", 0.0, 0.0, 0.3691], ["Si", 0.1667, 0.3333, 0.3691], ["Si", 0.3333, 0.6667, 0.3691], ["Si", 0.3333, 0.1667, 0.3691], ["Si", 0.5, 0.5, 0.3691], ["Si", 0.6667, 0.8333, 0.3691], ["Si", 0.5, 1.0, 0.3691], ["Si", 0.6667, 0.3333, 0.3691], ["Si", 0.8333, 0.6667, 0.3691], ["Si", 0.8333, 0.1667, 0.3691], ["C", 0.1667, 0.6667, 0.3557], ["C", 0.3333, 0.0, 0.3557], ["C", 0.1667, 0.1667, 0.3557], ["C", 0.3333, 0.5, 0.3557], ["C", 0.5, 0.8333, 0.3557], ["C", 0.5, 0.3333, 0.3557], ["C", 0.6667, 0.6667, 0.3557], ["C", 0.8333, 0.0, 0.3557], ["C", 0.6667, 0.1667, 0.3557], ["C", 0.8333, 0.5, 0.3557], ["C", 0.0, 0.8333, 0.3557], ["C", 0.0, 0.3333, 0.3557], ["H", 0.1667, 0.6667, 0.3329], ["H", 0.3333, 0.0, 0.3329], ["H", 0.1667, 0.1667, 0.3329], ["H", 0.3333, 0.5, 0.3329], ["H", 0.5, 0.8333, 0.3329], ["H", 0.5, 0.3333, 0.3329], ["H", 0.6667, 0.6667, 0.3329], ["H", 0.8333, 0.0, 0.3329], ["H", 0.6667, 0.1667, 0.3329], ["H", 0.8333, 0.5, 0.3329], ["H", 0.0, 0.8333, 0.3329], ["H", 0.0, 0.3333, 0.3329], ["Si", 0.0042, 0.5115, 0.0001], ["Si", 0.1683, 0.8385, 0.0015], ["Si", 0.0017, 0.0023, 0.0015], ["Si", 0.1669, 0.3404, 0.9995], ["Si", 0.3399, 0.6823, 0.996], ["Si", 0.3362, 0.1674, 1.0], ["Si", 0.498, 0.4951, 0.9996], ["Si", 0.6685, 0.8323, 0.0009], ["Si", 0.5109, 0.0057, 0.0007], ["Si", 0.6693, 0.3378, 0.0003], ["Si", 0.8299, 0.6696, 0.9998], ["Si", 0.8396, 0.1726, 0.0], ["C", 0.1734, 0.674, 0.0129], ["C", 0.3375, 0.0021, 0.0131], ["C", 0.1697, 0.1719, 0.0127], ["C", 0.3354, 0.5087, 0.0105], ["C", 0.5036, 0.8362, 0.0131], ["C", 0.4994, 0.3321, 0.0143], ["C", 0.6636, 0.6646, 0.0139], ["C", 0.8346, 0.0025, 0.0134], ["C", 0.673, 0.1722, 0.0134], ["C", 0.8356, 0.5053, 0.0136], ["C", 0.0007, 0.8351, 0.0137], ["C", 0.0025, 0.3408, 0.0134], ["Si", 0.1684, 0.6678, 0.0535], ["Si", 0.3342, 0.0005, 0.0538], ["Si", 0.1676, 0.1682, 0.0535], ["Si", 0.3338, 0.5024, 0.0525], ["Si", 0.4998, 0.8327, 0.0535], ["Si", 0.4998, 0.3331, 0.0539], ["Si", 0.6658, 0.6655, 0.0538], ["Si", 0.8333, 0.0004, 0.0538], ["Si", 0.668, 0.1678, 0.0537], ["Si", 0.8335, 0.5008, 0.0536], ["Si", 0.9999, 0.833, 0.054], ["Si", 0.0002, 0.3347, 0.0536], ["C", 0.1667, 0.5, 0.0669], ["C", 0.3333, 0.8333, 0.0669], ["C", 0.1667, 1.0, 0.0669], ["C", 0.3333, 0.3333, 0.0669], ["C", 0.5, 0.6667, 0.0669], ["C", 0.5, 0.1667, 0.0669], ["C", 0.6667, 0.5, 0.0669], ["C", 0.8333, 0.8333, 0.0669], ["C", 0.6667, 1.0, 0.0669], ["C", 0.8333, 0.3333, 0.0669], ["C", 0.0, 0.6667, 0.0669], ["C", 0.0, 0.1667, 0.0669], ["Si", 0.1667, 0.5, 0.1072], ["Si", 0.3333, 0.8333, 0.1072], ["Si", 0.1667, 1.0, 0.1072], ["Si", 0.3333, 0.3333, 0.1072], ["Si", 0.5, 0.6667, 0.1072], ["Si", 0.5, 0.1667, 0.1072], ["Si", 0.6667, 0.5, 0.1072], ["Si", 0.8333, 0.8333, 0.1072], ["Si", 0.6667, 1.0, 0.1072], ["Si", 0.8333, 0.3333, 0.1072], ["Si", 0.0, 0.6667, 0.1072], ["Si", 0.0, 0.1667, 0.1072], ["C", 0.1667, 0.6667, 0.1207], ["C", 0.3333, 0.0, 0.1207], ["C", 0.1667, 0.1667, 0.1207], ["C", 0.3333, 0.5, 0.1207], ["C", 0.5, 0.8333, 0.1207], ["C", 0.5, 0.3333, 0.1207], ["C", 0.6667, 0.6667, 0.1207], ["C", 0.8333, 0.0, 0.1207], ["C", 0.6667, 0.1667, 0.1207], ["C", 0.8333, 0.5, 0.1207], ["C", 0.0, 0.8333, 0.1207], ["C", 0.0, 0.3333, 0.1207], ["Si", 0.1667, 0.6667, 0.1609], ["Si", 0.3333, 0.0, 0.1609], ["Si", 0.1667, 0.1667, 0.1609], ["Si", 0.3333, 0.5, 0.1609], ["Si", 0.5, 0.8333, 0.1609], ["Si", 0.5, 0.3333, 0.1609], ["Si", 0.6667, 0.6667, 0.1609], ["Si", 0.8333, 0.0, 0.1609], ["Si", 0.6667, 0.1667, 0.1609], ["Si", 0.8333, 0.5, 0.1609], ["Si", 0.0, 0.8333, 0.1609], ["Si", 0.0, 0.3333, 0.1609], ["C", 1.0, 0.5, 0.1742], ["C", 0.1667, 0.8333, 0.1742], ["C", 0.0, 0.0, 0.1742], ["C", 0.1667, 0.3333, 0.1742], ["C", 0.3333, 0.6667, 0.1742], ["C", 0.3333, 0.1667, 0.1742], ["C", 0.5, 0.5, 0.1742], ["C", 0.6667, 0.8333, 0.1742], ["C", 0.5, 1.0, 0.1742], ["C", 0.6667, 0.3333, 0.1742], ["C", 0.8333, 0.6667, 0.1742], ["C", 0.8333, 0.1667, 0.1742], ["Si", 1.0, 0.5, 0.2145], ["Si", 0.1667, 0.8333, 0.2145], ["Si", 0.0, 0.0, 0.2145], ["Si", 0.1667, 0.3333, 0.2145], ["Si", 0.3333, 0.6667, 0.2145], ["Si", 0.3333, 0.1667, 0.2145], ["Si", 0.5, 0.5, 0.2145], ["Si", 0.6667, 0.8333, 0.2145], ["Si", 0.5, 1.0, 0.2145], ["Si", 0.6667, 0.3333, 0.2145], ["Si", 0.8333, 0.6667, 0.2145], ["Si", 0.8333, 0.1667, 0.2145], ["C", 0.1667, 0.6667, 0.2279], ["C", 0.3333, 0.0, 0.2279], ["C", 0.1667, 0.1667, 0.2279], ["C", 0.3333, 0.5, 0.2279], ["C", 0.5, 0.8333, 0.2279], ["C", 0.5, 0.3333, 0.2279], ["C", 0.6667, 0.6667, 0.2279], ["C", 0.8333, 0.0, 0.2279], ["C", 0.6667, 0.1667, 0.2279], ["C", 0.8333, 0.5, 0.2279], ["C", 0.0, 0.8333, 0.2279], ["C", 0.0, 0.3333, 0.2279], ["H", 0.1667, 0.6667, 0.2507], ["H", 0.3333, 0.0, 0.2507], ["H", 0.1667, 0.1667, 0.2507], ["H", 0.3333, 0.5, 0.2507], ["H", 0.5, 0.8333, 0.2507], ["H", 0.5, 0.3333, 0.2507], ["H", 0.6667, 0.6667, 0.2507], ["H", 0.8333, 0.0, 0.2507], ["H", 0.6667, 0.1667, 0.2507], ["H", 0.8333, 0.5, 0.2507], ["H", 0.0, 0.8333, 0.2507], ["H", 0.0, 0.3333, 0.2507], ["O", 0.5127, 0.3313, 0.9167], ["O", 0.7038, 0.1801, 0.6746], ["N", 0.4499, 0.5056, 0.7309], ["N", 0.7136, 0.2591, 0.8991], ["Si", 0.4858, 0.3653, 0.6374], ["O", 0.6553, 0.8153, 0.6199], ["Al", 0.8889, 0.9465, 0.7421], ["N", 0.2908, 0.7848, 0.6615], ["N", 0.5894, 0.9345, 0.9119], ["O", 0.4839, 0.4585, 0.9651], ["Si", 0.4024, 0.2721, 0.7936], ["Si", 0.3924, 0.0865, 0.7575], ["Si", 0.1613, 0.174, 0.6326], ["N", 0.6582, 0.3494, 0.6277], ["Si", 0.9663, 0.6284, 0.8233], ["N", 0.0109, 0.546, 0.9641], ["N", 0.1655, 0.8694, 0.622], ["O", 0.8432, 0.8728, 0.9224], ["Si", 0.1591, 0.6795, 0.9476], ["Al", 0.4991, 0.0734, 0.8285], ["O", 0.6075, 0.6649, 0.9191], ["N", 0.386, 0.8711, 0.8163], ["N", 0.3345, 0.2123, 0.6211], ["O", 0.5937, 0.3522, 0.7135], ["O", 0.174, 0.8479, 0.9643], ["Si", 0.0848, 0.3923, 0.6928], ["Si", 0.52, 0.673, 0.6358], ["N", 0.5037, 0.269, 0.8226], ["Si", 0.8566, 0.0221, 0.8551], ["N", 0.7956, 0.4831, 0.8161], ["Si", 0.6013, 0.6786, 0.7512], ["O", 0.1494, 0.3408, 0.9646], ["Al", 0.5929, 0.1535, 0.6458], ["N", 0.7031, 0.8071, 0.7278], ["N", 0.8171, 0.9975, 0.6841], ["Si", 0.6339, 0.4425, 0.8336], ["O", 0.3752, 0.664, 0.6199], ["N", 0.9447, 0.2715, 0.7145], ["N", 0.0285, 0.8187, 0.8147], ["O", 0.6668, 0.8164, 0.9662], ["N", 0.206, 0.8124, 0.7094], ["Si", 0.5011, 0.9109, 0.7874], ["O", 0.9959, 0.9837, 0.8609], ["N", 0.1305, 0.839, 0.7577], ["N", 0.2774, 0.0913, 0.7857], ["O", 0.3567, 0.6092, 0.8264], ["N", 0.9787, 0.6357, 0.6618], ["Si", 0.9879, 0.3164, 0.6299], ["O", 0.8637, 0.1786, 0.9652], ["Si", 0.665, 0.3894, 0.8985], ["Si", 0.0058, 0.2605, 0.9446], ["Al", 0.3917, 0.9159, 0.6915], ["N", 0.4168, 0.0729, 0.6678], ["O", 0.0049, 0.9955, 0.9671], ["Al", 0.4348, 0.2143, 0.6943], ["O", 0.1209, 0.1335, 0.6661], ["N", 0.3753, 0.4269, 0.7867], ["Si", 0.649, 0.8449, 0.6958], ["N", 0.5298, 0.2805, 0.7666], ["Si", 0.9574, 0.2673, 0.7502], ["O", 0.0288, 0.1529, 0.9237], ["O", 0.3657, 0.9583, 0.9254], ["Si", 0.469, 0.8984, 0.9392], ["N", 0.0221, 0.9616, 0.7146], ["Si", 0.9793, 0.9921, 0.6815], ["Al", 0.8305, 0.513, 0.9495], ["Si", 0.1009, 0.928, 0.7841], ["O", 0.6448, 0.4428, 0.8678], ["N", 0.9832, 0.696, 0.8617], ["Al", 0.6671, 0.8244, 0.8993], ["N", 0.3258, 0.0935, 0.7249], ["Si", 0.2947, 0.467, 0.7563], ["O", 0.8763, 0.0714, 0.8227], ["Si", 0.5669, 0.4192, 0.7414], ["Si", 0.2658, 0.0035, 0.9431], ["Si", 0.8608, 0.5139, 0.6356], ["Si", 0.2768, 0.7048, 0.8305], ["Si", 0.4279, 0.502, 0.6904], ["O", 0.8382, 0.1738, 0.6175], ["N", 0.3516, 0.1613, 0.9625], ["O", 0.536, 0.0535, 0.8631], ["O", 0.5403, 0.905, 0.7015], ["Si", 0.724, 0.7325, 0.9446], ["N", 0.4858, 0.0049, 0.6204], ["O", 0.252, 0.4308, 0.6915], ["N", 0.5381, 0.6761, 0.6737], ["N", 0.8595, 0.6575, 0.6184], ["Si", 0.003, 0.9987, 0.9329], ["O", 0.5378, 0.0053, 0.9666], ["Al", 0.8187, 0.128, 0.7934], ["N", 0.5468, 0.7381, 0.7818], ["O", 0.2406, 0.7041, 0.8646], ["Si", 0.0833, 0.635, 0.8804], ["N", 0.5153, 0.5201, 0.6209], ["O", 0.9892, 0.4603, 0.8742], ["O", 0.8015, 0.5245, 0.9137], ["O", 0.968, 0.9469, 0.7745], ["O", 0.2728, 0.6091, 0.7544], ["O", 0.9854, 0.3577, 0.9213], ["O", 0.6741, 0.5732, 0.7582], ["O", 0.1091, 0.6148, 0.8167], ["Si", 0.4707, 0.5897, 0.8064], ["Si", 0.5057, 0.3262, 0.951], ["Si", 0.1369, 0.689, 0.6808], ["N", 0.9836, 0.299, 0.6646], ["Si", 0.007, 0.8516, 0.8483], ["N", 0.9686, 0.4592, 0.6186], ["O", 0.1226, 0.6804, 0.9141], ["O", 0.1042, 0.5482, 0.699], ["O", 0.7223, 0.8643, 0.8643], ["N", 0.8832, 0.3148, 0.7767], ["Si", 0.3295, 0.9293, 0.6408], ["Al", 0.2502, 0.7638, 0.7475], ["Al", 0.7195, 0.3143, 0.789], ["O", 0.8631, 0.0886, 0.7575], ["O", 0.135, 0.3268, 0.7532], ["O", 0.5838, 0.5621, 0.8253], ["N", 0.815, 0.6691, 0.9634], ["N", 0.4455, 0.3697, 0.6722], ["N", 0.4262, 0.9394, 0.7577], ["N", 0.1415, 0.3158, 0.6189], ["Si", 0.6488, 0.0825, 0.888], ["O", 0.0304, 0.0305, 0.6163], ["N", 0.3347, 0.7248, 0.9577], ["Si", 0.9982, 0.7775, 0.6399], ["O", 0.1369, 0.9817, 0.9217], ["Si", 0.842, 0.1723, 0.6851], ["N", 0.8356, 0.1386, 0.8775], ["Si", 0.8911, 0.3097, 0.8917], ["Si", 0.1569, 0.9297, 0.7251], ["N", 0.666, 0.3498, 0.9643], ["N", 0.631, 0.0904, 0.7996], ["O", 0.9456, 0.8622, 0.6601]]}, "structure_after_r2scan": {"lattice_angstrom": [[9.228, 5.328, 0.0], [-9.228, 5.328, 0.0], [0.0, 0.0, 46.958]], "sites_fractional": [["Si", 0.9946, 0.4937, 0.5827], ["Si", 0.1641, 0.8381, 0.5851], ["Si", 0.0025, 0.0031, 0.5818], ["Si", 0.1644, 0.3312, 0.5823], ["Si", 0.3387, 0.665, 0.5854], ["Si", 0.3319, 0.1713, 0.5842], ["Si", 0.5011, 0.5025, 0.5838], ["Si", 0.6645, 0.8301, 0.5847], ["Si", 0.4946, 0.9973, 0.5845], ["Si", 0.6641, 0.3331, 0.5854], ["Si", 0.8338, 0.6645, 0.5824], ["Si", 0.8295, 0.1625, 0.5822], ["C", 0.1672, 0.6668, 0.5731], ["C", 0.3308, 0.0018, 0.5707], ["C", 0.1679, 0.168, 0.5686], ["C", 0.3327, 0.4986, 0.5703], ["C", 0.4998, 0.8332, 0.5707], ["C", 0.501, 0.3347, 0.5712], ["C", 0.6671, 0.6669, 0.5702], ["C", 0.8306, 0.9965, 0.5707], ["C", 0.6632, 0.166, 0.5714], ["C", 0.8292, 0.4959, 0.5696], ["C", 0.9985, 0.8336, 0.5698], ["C", 0.998, 0.3306, 0.5688], ["Si", 0.1675, 0.6671, 0.5311], ["Si", 0.3324, 0.0002, 0.5305], ["Si", 0.1675, 0.167, 0.5293], ["Si", 0.3332, 0.4998, 0.5301], ["Si", 0.4998, 0.8331, 0.5305], ["Si", 0.5006, 0.3335, 0.5304], ["Si", 0.6666, 0.6669, 0.5301], ["Si", 0.8322, 0.9986, 0.5301], ["Si", 0.6658, 0.1671, 0.5305], ["Si", 0.8316, 0.4982, 0.5298], ["Si", 0.0001, 0.8335, 0.5299], ["Si", 0.9999, 0.3329, 0.5294], ["C", 0.1667, 0.5, 0.5167], ["C", 0.3333, 0.8333, 0.5167], ["C", 0.1667, 1.0, 0.5167], ["C", 0.3333, 0.3333, 0.5167], ["C", 0.5, 0.6667, 0.5167], ["C", 0.5, 0.1667, 0.5167], ["C", 0.6667, 0.5, 0.5167], ["C", 0.8333, 0.8333, 0.5167], ["C", 0.6667, 1.0, 0.5167], ["C", 0.8333, 0.3333, 0.5167], ["C", 0.0, 0.6667, 0.5167], ["C", 0.0, 0.1667, 0.5167], ["Si", 0.1667, 0.5, 0.4764], ["Si", 0.3333, 0.8333, 0.4764], ["Si", 0.1667, 1.0, 0.4764], ["Si", 0.3333, 0.3333, 0.4764], ["Si", 0.5, 0.6667, 0.4764], ["Si", 0.5, 0.1667, 0.4764], ["Si", 0.6667, 0.5, 0.4764], ["Si", 0.8333, 0.8333, 0.4764], ["Si", 0.6667, 1.0, 0.4764], ["Si", 0.8333, 0.3333, 0.4764], ["Si", 0.0, 0.6667, 0.4764], ["Si", 0.0, 0.1667, 0.4764], ["C", 0.1667, 0.6667, 0.4629], ["C", 0.3333, 0.0, 0.4629], ["C", 0.1667, 0.1667, 0.4629], ["C", 0.3333, 0.5, 0.4629], ["C", 0.5, 0.8333, 0.4629], ["C", 0.5, 0.3333, 0.4629], ["C", 0.6667, 0.6667, 0.4629], ["C", 0.8333, 0.0, 0.4629], ["C", 0.6667, 0.1667, 0.4629], ["C", 0.8333, 0.5, 0.4629], ["C", 0.0, 0.8333, 0.4629], ["C", 0.0, 0.3333, 0.4629], ["Si", 0.1667, 0.6667, 0.4227], ["Si", 0.3333, 0.0, 0.4227], ["Si", 0.1667, 0.1667, 0.4227], ["Si", 0.3333, 0.5, 0.4227], ["Si", 0.5, 0.8333, 0.4227], ["Si", 0.5, 0.3333, 0.4227], ["Si", 0.6667, 0.6667, 0.4227], ["Si", 0.8333, 0.0, 0.4227], ["Si", 0.6667, 0.1667, 0.4227], ["Si", 0.8333, 0.5, 0.4227], ["Si", 0.0, 0.8333, 0.4227], ["Si", 0.0, 0.3333, 0.4227], ["C", 1.0, 0.5, 0.4094], ["C", 0.1667, 0.8333, 0.4094], ["C", 0.0, 0.0, 0.4094], ["C", 0.1667, 0.3333, 0.4094], ["C", 0.3333, 0.6667, 0.4094], ["C", 0.3333, 0.1667, 0.4094], ["C", 0.5, 0.5, 0.4094], ["C", 0.6667, 0.8333, 0.4094], ["C", 0.5, 1.0, 0.4094], ["C", 0.6667, 0.3333, 0.4094], ["C", 0.8333, 0.6667, 0.4094], ["C", 0.8333, 0.1667, 0.4094], ["Si", 1.0, 0.5, 0.3691], ["Si", 0.1667, 0.8333, 0.3691], ["Si", 0.0, 0.0, 0.3691], ["Si", 0.1667, 0.3333, 0.3691], ["Si", 0.3333, 0.6667, 0.3691], ["Si", 0.3333, 0.1667, 0.3691], ["Si", 0.5, 0.5, 0.3691], ["Si", 0.6667, 0.8333, 0.3691], ["Si", 0.5, 1.0, 0.3691], ["Si", 0.6667, 0.3333, 0.3691], ["Si", 0.8333, 0.6667, 0.3691], ["Si", 0.8333, 0.1667, 0.3691], ["C", 0.1667, 0.6667, 0.3557], ["C", 0.3333, 0.0, 0.3557], ["C", 0.1667, 0.1667, 0.3557], ["C", 0.3333, 0.5, 0.3557], ["C", 0.5, 0.8333, 0.3557], ["C", 0.5, 0.3333, 0.3557], ["C", 0.6667, 0.6667, 0.3557], ["C", 0.8333, 0.0, 0.3557], ["C", 0.6667, 0.1667, 0.3557], ["C", 0.8333, 0.5, 0.3557], ["C", 0.0, 0.8333, 0.3557], ["C", 0.0, 0.3333, 0.3557], ["H", 0.1667, 0.6667, 0.3329], ["H", 0.3333, 0.0, 0.3329], ["H", 0.1667, 0.1667, 0.3329], ["H", 0.3333, 0.5, 0.3329], ["H", 0.5, 0.8333, 0.3329], ["H", 0.5, 0.3333, 0.3329], ["H", 0.6667, 0.6667, 0.3329], ["H", 0.8333, 0.0, 0.3329], ["H", 0.6667, 0.1667, 0.3329], ["H", 0.8333, 0.5, 0.3329], ["H", 0.0, 0.8333, 0.3329], ["H", 0.0, 0.3333, 0.3329], ["Si", 0.0023, 0.5076, 0.0002], ["Si", 0.1666, 0.8353, 0.0015], ["Si", 0.0003, 0.9996, 0.0014], ["Si", 0.165, 0.3371, 0.9994], ["Si", 0.3378, 0.6782, 0.9962], ["Si", 0.3344, 0.1639, 0.0], ["Si", 0.4963, 0.4918, 0.9996], ["Si", 0.6671, 0.8295, 0.0008], ["Si", 0.5091, 0.0022, 0.0004], ["Si", 0.6678, 0.3344, 0.0003], ["Si", 0.8288, 0.6669, 0.9998], ["Si", 0.8381, 0.1692, 0.0001], ["C", 0.1714, 0.6711, 0.013], ["C", 0.3362, 0.9989, 0.0131], ["C", 0.1681, 0.1693, 0.0126], ["C", 0.3339, 0.5052, 0.0106], ["C", 0.5023, 0.8334, 0.0131], ["C", 0.4981, 0.3293, 0.0143], ["C", 0.6622, 0.6619, 0.0139], ["C", 0.8334, 0.9995, 0.0134], ["C", 0.6713, 0.169, 0.0133], ["C", 0.8341, 0.5024, 0.0137], ["C", 0.9996, 0.8329, 0.0137], ["C", 0.0012, 0.3378, 0.0135], ["Si", 0.1681, 0.6673, 0.0535], ["Si", 0.334, 0.9999, 0.0536], ["Si", 0.1673, 0.1677, 0.0533], ["Si", 0.3335, 0.5019, 0.0525], ["Si", 0.4996, 0.8322, 0.0534], ["Si", 0.4995, 0.3325, 0.0539], ["Si", 0.6654, 0.665, 0.0537], ["Si", 0.833, 0.9999, 0.0536], ["Si", 0.6678, 0.1673, 0.0535], ["Si", 0.8332, 0.5003, 0.0535], ["Si", 0.9996, 0.8326, 0.0539], ["Si", 0.9999, 0.3343, 0.0535], ["C", 0.1667, 0.5, 0.0669], ["C", 0.3333, 0.8333, 0.0669], ["C", 0.1667, 1.0, 0.0669], ["C", 0.3333, 0.3333, 0.0669], ["C", 0.5, 0.6667, 0.0669], ["C", 0.5, 0.1667, 0.0669], ["C", 0.6667, 0.5, 0.0669], ["C", 0.8333, 0.8333, 0.0669], ["C", 0.6667, 1.0, 0.0669], ["C", 0.8333, 0.3333, 0.0669], ["C", 0.0, 0.6667, 0.0669], ["C", 0.0, 0.1667, 0.0669], ["Si", 0.1667, 0.5, 0.1072], ["Si", 0.3333, 0.8333, 0.1072], ["Si", 0.1667, 1.0, 0.1072], ["Si", 0.3333, 0.3333, 0.1072], ["Si", 0.5, 0.6667, 0.1072], ["Si", 0.5, 0.1667, 0.1072], ["Si", 0.6667, 0.5, 0.1072], ["Si", 0.8333, 0.8333, 0.1072], ["Si", 0.6667, 1.0, 0.1072], ["Si", 0.8333, 0.3333, 0.1072], ["Si", 0.0, 0.6667, 0.1072], ["Si", 0.0, 0.1667, 0.1072], ["C", 0.1667, 0.6667, 0.1207], ["C", 0.3333, 0.0, 0.1207], ["C", 0.1667, 0.1667, 0.1207], ["C", 0.3333, 0.5, 0.1207], ["C", 0.5, 0.8333, 0.1207], ["C", 0.5, 0.3333, 0.1207], ["C", 0.6667, 0.6667, 0.1207], ["C", 0.8333, 0.0, 0.1207], ["C", 0.6667, 0.1667, 0.1207], ["C", 0.8333, 0.5, 0.1207], ["C", 0.0, 0.8333, 0.1207], ["C", 0.0, 0.3333, 0.1207], ["Si", 0.1667, 0.6667, 0.1609], ["Si", 0.3333, 0.0, 0.1609], ["Si", 0.1667, 0.1667, 0.1609], ["Si", 0.3333, 0.5, 0.1609], ["Si", 0.5, 0.8333, 0.1609], ["Si", 0.5, 0.3333, 0.1609], ["Si", 0.6667, 0.6667, 0.1609], ["Si", 0.8333, 0.0, 0.1609], ["Si", 0.6667, 0.1667, 0.1609], ["Si", 0.8333, 0.5, 0.1609], ["Si", 0.0, 0.8333, 0.1609], ["Si", 0.0, 0.3333, 0.1609], ["C", 1.0, 0.5, 0.1742], ["C", 0.1667, 0.8333, 0.1742], ["C", 0.0, 0.0, 0.1742], ["C", 0.1667, 0.3333, 0.1742], ["C", 0.3333, 0.6667, 0.1742], ["C", 0.3333, 0.1667, 0.1742], ["C", 0.5, 0.5, 0.1742], ["C", 0.6667, 0.8333, 0.1742], ["C", 0.5, 1.0, 0.1742], ["C", 0.6667, 0.3333, 0.1742], ["C", 0.8333, 0.6667, 0.1742], ["C", 0.8333, 0.1667, 0.1742], ["Si", 1.0, 0.5, 0.2145], ["Si", 0.1667, 0.8333, 0.2145], ["Si", 0.0, 0.0, 0.2145], ["Si", 0.1667, 0.3333, 0.2145], ["Si", 0.3333, 0.6667, 0.2145], ["Si", 0.3333, 0.1667, 0.2145], ["Si", 0.5, 0.5, 0.2145], ["Si", 0.6667, 0.8333, 0.2145], ["Si", 0.5, 1.0, 0.2145], ["Si", 0.6667, 0.3333, 0.2145], ["Si", 0.8333, 0.6667, 0.2145], ["Si", 0.8333, 0.1667, 0.2145], ["C", 0.1667, 0.6667, 0.2279], ["C", 0.3333, 0.0, 0.2279], ["C", 0.1667, 0.1667, 0.2279], ["C", 0.3333, 0.5, 0.2279], ["C", 0.5, 0.8333, 0.2279], ["C", 0.5, 0.3333, 0.2279], ["C", 0.6667, 0.6667, 0.2279], ["C", 0.8333, 0.0, 0.2279], ["C", 0.6667, 0.1667, 0.2279], ["C", 0.8333, 0.5, 0.2279], ["C", 0.0, 0.8333, 0.2279], ["C", 0.0, 0.3333, 0.2279], ["H", 0.1667, 0.6667, 0.2507], ["H", 0.3333, 0.0, 0.2507], ["H", 0.1667, 0.1667, 0.2507], ["H", 0.3333, 0.5, 0.2507], ["H", 0.5, 0.8333, 0.2507], ["H", 0.5, 0.3333, 0.2507], ["H", 0.6667, 0.6667, 0.2507], ["H", 0.8333, 0.0, 0.2507], ["H", 0.6667, 0.1667, 0.2507], ["H", 0.8333, 0.5, 0.2507], ["H", 0.0, 0.8333, 0.2507], ["H", 0.0, 0.3333, 0.2507], ["O", 0.5094, 0.3242, 0.9169], ["O", 0.6957, 0.1682, 0.6745], ["N", 0.4394, 0.4902, 0.7313], ["N", 0.7073, 0.2472, 0.8989], ["Si", 0.4802, 0.3584, 0.6376], ["O", 0.6514, 0.8082, 0.6199], ["Al", 0.8779, 0.9296, 0.7423], ["N", 0.2831, 0.7738, 0.6612], ["N", 0.5838, 0.9228, 0.9121], ["O", 0.4808, 0.4528, 0.9652], ["Si", 0.3911, 0.2533, 0.7942], ["Si", 0.3808, 0.0682, 0.7578], ["Si", 0.1561, 0.1677, 0.6328], ["N", 0.6536, 0.3441, 0.6278], ["Si", 0.9561, 0.6114, 0.8237], ["N", 0.0082, 0.5413, 0.9641], ["N", 0.1608, 0.8619, 0.6219], ["O", 0.8426, 0.867, 0.9223], ["Si", 0.1559, 0.6728, 0.9475], ["Al", 0.49, 0.055, 0.8287], ["O", 0.6071, 0.6567, 0.9195], ["N", 0.3773, 0.8525, 0.8168], ["N", 0.3297, 0.2076, 0.621], ["O", 0.583, 0.3377, 0.7141], ["O", 0.1713, 0.8434, 0.9642], ["Si", 0.0762, 0.3794, 0.693], ["Si", 0.5154, 0.666, 0.6358], ["N", 0.4927, 0.251, 0.8231], ["Si", 0.8487, 0.0091, 0.8551], ["N", 0.7849, 0.4654, 0.8163], ["Si", 0.5901, 0.6621, 0.7514], ["O", 0.147, 0.3388, 0.9645], ["Al", 0.5846, 0.1463, 0.6462], ["N", 0.6918, 0.7906, 0.7279], ["N", 0.808, 0.9847, 0.6841], ["Si", 0.6236, 0.4252, 0.8338], ["O", 0.3728, 0.66, 0.6196], ["N", 0.936, 0.258, 0.7145], ["N", 0.0166, 0.8008, 0.8148], ["O", 0.6656, 0.8117, 0.9661], ["N", 0.1972, 0.7989, 0.7093], ["Si", 0.49, 0.8923, 0.7877], ["O", 0.9869, 0.9693, 0.8607], ["N", 0.1198, 0.8228, 0.7576], ["N", 0.2649, 0.0734, 0.7858], ["O", 0.3436, 0.5883, 0.8265], ["N", 0.972, 0.6254, 0.6615], ["Si", 0.982, 0.3086, 0.6299], ["O", 0.8621, 0.1749, 0.9653], ["Si", 0.6607, 0.3788, 0.8987], ["Si", 0.0034, 0.2564, 0.9446], ["Al", 0.3824, 0.9031, 0.6916], ["N", 0.4078, 0.0613, 0.6681], ["O", 0.0036, 0.9904, 0.967], ["Al", 0.4251, 0.2013, 0.6949], ["O", 0.1128, 0.1235, 0.6662], ["N", 0.3643, 0.4089, 0.7866], ["Si", 0.6398, 0.8321, 0.6961], ["N", 0.5177, 0.2629, 0.767], ["Si", 0.9471, 0.2515, 0.7502], ["O", 0.0261, 0.148, 0.9239], ["O", 0.3627, 0.952, 0.9253], ["Si", 0.465, 0.8908, 0.9393], ["N", 0.0124, 0.9479, 0.7146], ["Si", 0.9714, 0.9812, 0.6817], ["Al", 0.8282, 0.5075, 0.9494], ["Si", 0.0885, 0.9096, 0.7842], ["O", 0.6381, 0.4301, 0.868], ["N", 0.9755, 0.681, 0.8618], ["Al", 0.6602, 0.8124, 0.8992], ["N", 0.3157, 0.0789, 0.7252], ["Si", 0.2835, 0.4503, 0.7566], ["O", 0.8681, 0.0587, 0.8227], ["Si", 0.5548, 0.4025, 0.7421], ["Si", 0.2643, 0.9988, 0.943], ["Si", 0.8531, 0.5052, 0.6354], ["Si", 0.2666, 0.6865, 0.8308], ["Si", 0.4195, 0.4898, 0.6905], ["O", 0.8347, 0.1655, 0.6173], ["N", 0.3502, 0.1561, 0.9626], ["O", 0.5288, 0.0378, 0.8634], ["O", 0.5315, 0.8927, 0.7016], ["Si", 0.7242, 0.7284, 0.9448], ["N", 0.48, 0.9996, 0.6204], ["O", 0.2437, 0.4178, 0.6916], ["N", 0.5302, 0.6647, 0.6737], ["N", 0.8567, 0.6505, 0.618], ["Si", 0.0016, 0.9943, 0.9328], ["O", 0.5352, 0.0008, 0.9663], ["Al", 0.8083, 0.1126, 0.7932], ["N", 0.5341, 0.7192, 0.782], ["O", 0.2326, 0.688, 0.865], ["Si", 0.0755, 0.621, 0.8806], ["N", 0.5104, 0.5133, 0.621], ["O", 0.9825, 0.4468, 0.8738], ["O", 0.7984, 0.5136, 0.9136], ["O", 0.954, 0.9255, 0.7745], ["O", 0.2607, 0.5919, 0.7541], ["O", 0.9797, 0.3504, 0.9211], ["O", 0.6635, 0.557, 0.7583], ["O", 0.0987, 0.5973, 0.8171], ["Si", 0.4591, 0.5712, 0.8066], ["Si", 0.5031, 0.3209, 0.9512], ["Si", 0.1295, 0.6768, 0.6805], ["N", 0.975, 0.2875, 0.6646], ["Si", 0.9957, 0.835, 0.8484], ["N", 0.9604, 0.4498, 0.6183], ["O", 0.1175, 0.672, 0.9141], ["O", 0.0964, 0.5356, 0.6986], ["O", 0.713, 0.8517, 0.8641], ["N", 0.8708, 0.298, 0.7764], ["Si", 0.3237, 0.9198, 0.6409], ["Al", 0.2397, 0.7481, 0.7474], ["Al", 0.7086, 0.297, 0.7895], ["O", 0.8531, 0.0724, 0.7573], ["O", 0.1245, 0.3094, 0.7532], ["O", 0.5718, 0.5434, 0.8254], ["N", 0.8137, 0.6638, 0.9634], ["N", 0.4386, 0.3586, 0.6724], ["N", 0.4149, 0.9215, 0.7581], ["N", 0.1361, 0.3091, 0.619], ["Si", 0.6425, 0.0703, 0.8882], ["O", 0.0279, 0.0245, 0.6161], ["N", 0.3316, 0.72, 0.9578], ["Si", 0.9939, 0.7687, 0.6399], ["O", 0.1365, 0.979, 0.9216], ["Si", 0.8333, 0.1599, 0.685], ["N", 0.829, 0.1259, 0.8777], ["Si", 0.8847, 0.2974, 0.8916], ["Si", 0.1468, 0.9149, 0.7252], ["N", 0.6638, 0.3461, 0.9643], ["N", 0.6202, 0.0725, 0.7996], ["O", 0.9412, 0.8531, 0.66]]}, "definitions": "The barrier for holes is the channel's valence edge less the insulator's, and that for electrons is the insulator's conduction edge less the channel's. By our own rule, the glass's valence edge passes over one filled level for every 20 anions, which in oxides usually puts it 0.2 to 0.7 eV under the highest, and with nitrogen can put it further. Its conduction edge passes over up to as many empty levels that are spread over fewer than ten atoms.", "run_times": ["r²SCAN and HSE06 on the channel's crystal (8 atoms): 8 s on 16 vCPUs (Intel Xeon).", "melt, quench and vibrations of the glass with PET-MAD, 6 runs (126 atoms): 1,090 to 1,171 s each on 4 vCPUs (Intel Xeon).", "r²SCAN relaxation of the glass in the DFT code, 5 runs (126 atoms): 115 to 308 s each on 16 vCPUs (AMD EPYC, Intel Xeon).", "levels of the glass in the DFT code, once with HSE06 and twice with dielectric-dependent PBE0, 5 runs (126 atoms): 149 to 231 s each on 16 vCPUs (AMD EPYC).", "r²SCAN relaxation of the glass in the DFT code, with no result: 765 s on 16 vCPUs (Intel Xeon).", "melt and quench of the insulator on the channel with PET-MAD, 10 runs (301 atoms): 784 to 2,051 s each on 16 vCPUs (AMD EPYC, Intel Xeon).", "r²SCAN relaxation of the stack in the DFT code, 10 runs (397 atoms): 157 to 640 s each on 16 vCPUs (AMD EPYC, Intel Xeon)."]}